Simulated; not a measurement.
{"formula": "LiEuBO3", "space_group": "C2/m", "property": "electric field gradients and quadrupole couplings", "method": {"name": "r²SCAN", "program": "dft", "known_error": "In our tests on 74 crystals, none a known magnet or with a U, 83 quadrupole couplings lay typically 10% from the measured ones, but small ones can be far off, and in four salts with nearly degenerate d orbitals Fe's Mössbauer splittings were mostly 1.6 to 3 times too large."}, "notes": ["The gradients are for atoms at rest. Vzz is the tensor's principal value of largest size. A coupling is the size of eQVzz/h, for the isotope's tabulated quadrupole moment Q (Stone, IAEA, INDC(NDS)-0833, 2021). A site's number counts its element's sites in the structure's order.", "Spin–orbit coupling is left out, which can move the gradients at and beside Eu. In our tests it moved some heavy elements' by next to nothing, and Bi's in Bi₂Se₃ by over half.", "We haven't compared a gradient at Eu with measurement, so the known error doesn't cover it.", "The gradients are those of the magnetic state, whose order, uneven filling of the orbitals or slight distortion can give a site a gradient or an asymmetry that the structure's symmetry forbids. Where it makes a site's atoms differ, the largest is given. An NQR line leaves out the hyperfine field of that order, which would split it.", "The remaining notes are on the crystal's structure and ground state.", "r²SCAN can make the volume of a compound of divalent Eu 5% too small.", "r²SCAN can choose the wrong magnetic order in a metal."], "caution": "The crystal's structure or ground state is in some doubt; see the notes after the results.", "structure": {"cell": {"a": 8.89, "b": 5.21, "c": 5.719, "beta": 99.64}, "sites": [["Li", "2a", 0, 0, 0], ["Li", "2c", 0, 0, 0.5], ["Eu", "4i", 0.3344, 0, 0.2613], ["B", "4i", 0.332, 0, 0.7492], ["O", "4i", 0.1956, 0, 0.8356], ["O", "8j", 0.0997, 0.2722, 0.2995]], "relaxed_in": "r²SCAN", "starting_structure": "a calculated one, made by putting other elements into a structure from the Materials Project or the Crystallography Open Database and relaxing it with the learned potential PET-OMat"}, "values": {"sites": {"Li1": {"Vzz_1e21_V_per_m2": -0.11, "asymmetry": 0.58, "isotope": "7Li", "quadrupole_coupling_size_MHz": 0.102, "highest_NQR_line_MHz": 0.054}, "Li2": {"Vzz_1e21_V_per_m2": 0.14, "asymmetry": 0.59, "isotope": "7Li", "quadrupole_coupling_size_MHz": 0.133, "highest_NQR_line_MHz": 0.071}, "Eu": {"Vzz_1e21_V_per_m2": 17.4, "asymmetry": 0.39, "isotope": "151Eu", "quadrupole_coupling_size_MHz": 381, "highest_NQR_line_MHz": 111}, "B": {"Vzz_1e21_V_per_m2": 2.52, "asymmetry": 0.01, "Vzz_axis": "at 89° to its shortest bond (to O)", "isotope": "11B", "quadrupole_coupling_size_MHz": 2.47, "highest_NQR_line_MHz": 1.24}, "O1": {"Vzz_1e21_V_per_m2": -5.74, "asymmetry": 0.7, "isotope": "17O", "quadrupole_coupling_size_MHz": 3.55, "highest_NQR_line_MHz": 0.987}, "O2": {"Vzz_1e21_V_per_m2": -6.42, "asymmetry": 0.33, "isotope": "17O", "quadrupole_coupling_size_MHz": 3.98, "highest_NQR_line_MHz": 1.17}}}, "ground_state": {"method": "r²SCAN", "program": "dft", "energy_above_hull_meV_per_atom": 39, "magnetic_order": "ferromagnetic", "kind_of_order_is_decided_in_this_method": false}, "notes_on_the_results": {"notes": ["By Löwdin's projections, B's p orbital along the axis of Vzz holds 0.60 electrons, and the two across it 0.65 each on average. These counts move charge from anions to cations, so they compare only between sites with like neighbours, and to about 0.03 electron. In our tests an imbalance of under 0.2 electron followed the gradient poorly.", "At Li1, Li2, Eu, O1 and O2, a coarser mesh of k-points may change the gradient by up to a quarter, or by 0.04 × 10²¹ V/m² where it is small.", "The remaining notes are on the crystal's structure and ground state.", "The crystal lies 39 meV per atom above another structure of this formula, one built by analogy with a form of LiSrBO₃, in space group P2_1/c.", "Going by its formulas, the lowest mixture of competing phases holds more trivalent Eu than the crystal does. r²SCAN binds that ion too weakly, and so puts the crystal too low against that mixture.", "The magnetic order is undecided, since the lowest states are too close to rank with confidence.", "The gap depends on the order: in r²SCAN and on the same k-points, another state, with opposed spins and no net moment, has a gap of 0.25 eV.", "r²SCAN puts europium's filled 4f states too high, which often closes a gap, and then makes its magnetic order unreliable. In that functional the crystal's electrons nearly fill whole bands, so the real one may well be a semiconductor."]}, "run_times": {"this_property": ["r²SCAN single point with electric field gradients, 2 runs (12 atoms, spin-polarised): 37 s (675 k-points) and 39 s (1,470 k-points) on 16 vCPUs.", "r²SCAN single point (12 atoms, 800 k-points, spin-polarised): 25 s on 16 vCPUs (AMD EPYC).", "Together these used 27 vCPU-minutes."]}}